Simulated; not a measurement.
{"formula": "Pb2MoO5", "space_group": "C2/m", "property": "lattice thermal conductivity", "of": {"temperature_K": 300}, "method": {"name": "the phonons' Boltzmann equation with three-phonon, four-phonon and isotope scattering, and wave-like tunnelling between branches, on forces from r²SCAN", "program": "The DFT code, phono3py 4.13 and FourPhonon 1.3, with our own scripts for the force constants", "known_error": "In our tests near 300 K, some in PBEsol, crystals that were too anharmonic for this method or had imaginary modes came out at 0.3 to 4 times the measured value."}, "notes": ["An element's sites are numbered in the order in which the structure lists them.", "Wavevectors q are in the reciprocal axes of the conventional cell.", "The vibrations are calculated without spin–orbit coupling, which can shift them with such heavy atoms.", "The remaining notes are on the crystal's structure and ground state.", "In a wide-gap oxide of Ti, V, Nb, Ta, Mo or W, the gap in r²SCAN is typically 0 to 15% below the measured edge of absorption, by our tests."], "caution": "Some of these results are doubtful; see the notes after them.", "values": {"conductivity_W_per_m_K": null}, "structure": {"cell": {"a": 14.26, "b": 5.818, "c": 7.358, "beta": 113.52}, "sites": [["Pb", "4i", 0.0122, 0, 0.2545], ["Pb", "4i", 0.364, 0, 0.8868], ["Mo", "4i", 0.3312, 0, 0.3395], ["O", "4g", 0, 0.247, 0], ["O", "4i", 0.2008, 0, 0.3031], ["O", "4i", 0.4102, 0, 0.599], ["O", "8j", 0.1449, 0.2578, 0.7795]], "relaxed_in": "r²SCAN", "starting_structure": "a measured one from the Crystallography Open Database"}, "ground_state": {"method": "r²SCAN", "program": "dft", "energy_above_hull_meV_per_atom": 0, "magnetic_order": "none"}, "notes_on_the_results": {"notes": ["The conductivity isn't settled, since the calculation gives its phonons a mean width of 21.6% of their frequencies, counting none as over 100%, which is too wide for the method, whose limit is 8%. That width may be the method's error, since the crystal has stiff bonds, with phonons up to 912 cm⁻¹, and where such bonds swing, as in a molecular ion, this method can overstate four-phonon scattering. Without four-phonon scattering, whose calculated rates are unsure once they are so high, the mean width would be 6.6%. The fitted force constants give no imaginary phonon.", "The solution itself came to 0.60 W/(m K), as a mean over directions. That and the figures below may be far off, and count as no values. In our tests, crystals that were too anharmonic mostly came out at 0.4 to 0.9 times their measured conductivities, but CuI at 4 times. The force constants were fitted to the forces in 86 randomly displaced supercells, with Born charges found by perturbation theory with r²SCAN.", "By direction, the solution came to 0.56 W/(m K) along a, 0.67 along b and 0.65 along c, and its principal values are 0.48, 0.67 and 0.67. The lowest lies 17° from the normal to b and c.", "The heat capacity is 1.92 MJ/(m³ K). In displacements as large as classical thermal motion's, the cubic forces are 15% of the harmonic ones. The strongest bonds set that figure, which says little of a loosely held atom. Over all the modes, most of which carry little heat, the phonons' widths are on average 21.6% of their frequencies, and would be 6.6% without four-phonon scattering. Four-phonon collisions make 43% of the scattering of those that carry the heat.", "Half of the heat is carried by phonons below 54 cm⁻¹, and nine tenths below 410, in a spectrum that reaches 912 and whose widest gap runs from 473 to 780. Half is carried by free paths of over 0.88 nm, in modes that hold 3.5% of the heat capacity. Half is carried by phonons that are faster than 1.7 km/s, and half by those that live longer than 0.62 ps. These medians follow whichever modes still carry the heat, so more scattering can raise them.", "By frequency, in steps of 50 cm⁻¹ from zero, the shares of the heat are 49, 9, 7, 2, 0, 4, 10, 8 and 8%, with 3% above 450. By branch, counted from the lowest at each wavevector, the first 6 carry 13, 21, 11, 2, 2 and 2%, and the other 42 together 49%.", "These are the 8 modes with the largest shares of the heat on this mesh of 378 wavevectors, each with its number of equivalent wavevectors, its frequency, speed and lifetime, and their joint share: branch 2 at q = (0, 0, 1/7), ×2, 11 cm⁻¹, 1.8 km/s, 18 ps, 3.5%; branch 3 at q = (1/3, 0, −1/7), ×2, 25 cm⁻¹, 2.8 km/s, 3.7 ps, 2.0%; branch 3 at q = (0, 0, 1/7), ×2, 21 cm⁻¹, 3.0 km/s, 3.7 ps, 2.0%; branch 3 at q = (0, 1/9, 0), ×2, 20 cm⁻¹, 3.0 km/s, 3.0 ps, 1.5%; branch 3 at q = (0, 1/9, 1/7), ×4, 23 cm⁻¹, 2.3 km/s, 2.7 ps, 1.4%; branch 1 at q = (1/3, 1/9, 0), ×4, 12 cm⁻¹, 1.1 km/s, 9.1 ps, 1.3%; branch 2 at q = (1/3, 1/9, −1/7), ×4, 21 cm⁻¹, 2.0 km/s, 2.5 ps, 1.1%; branch 2 at q = (1/3, 1/9, 0), ×4, 17 cm⁻¹, 1.6 km/s, 3.9 ps, 1.1%. The modes nearest Γ also stand for the longer waves that the mesh misses, so their shares, and those of the lowest frequencies, depend on the mesh. The four-phonon rates are sampled at random, so the lifetime and share of a mode that is scattered mostly that way can be far off.", "It would be 48% higher without four-phonon scattering, the same with one isotope of each element, and the same by relaxation times, which treat every collision as resisting the flow. Tunnelling between modes gives 62% of it, or 0.37 W/(m K), which is left out of the shares of the heat above. Our own correction for the longest sound waves, which phono3py's mesh samples poorly, gives 3% of the conductivity. In grains of 100 nm, whose walls scatter every phonon, it is 0.60 W/(m K), or 100% as much. That includes 0.37 W/(m K) of tunnelling, which was calculated again with the walls' scattering added to the modes' widths. Of the heat in those grains, tunnelling aside, half is carried below 60 cm⁻¹ and nine tenths below 413, and the lowest three branches carry 44%. With tunnelling, the conductivity within such a grain is 0.55 W/(m K) along a, 0.66 along b and 0.64 along c. Tunnelling isn't calculated again for the mean values without four-phonon scattering and with one isotope of each element, but is held at 0.37 W/(m K).", "By the fitted force constants, the lowest optical mode at Γ is 36 cm⁻¹, with 58% of its kinetic energy on Pb (47% on Pb2 and 11% on Pb1) and 41% on O (33% on O4); and the lowest mode of the waves that double the cell, at q = (1/2, 1/2, 0), is 17 cm⁻¹, with 70% of its kinetic energy on Pb (48% on Pb2 and 21% on Pb1), 17% on Mo and 14% on O. Under 40 cm⁻¹ the fit can be off by tens of cm⁻¹, and can hide a weak instability. A mode can be low because its atoms are heavy, so these shares needn't show which atom is held most loosely.", "At 300 K its phonons are strongly damped. Heat then also shifts their frequencies, which is left out, and can change the value by a third or more. The widths and the four-phonon share may be too high, and the conductivity too low, since the crystal has stiff bonds, with phonons up to 912 cm⁻¹, and where such bonds swing, as in a molecular ion, this method can overstate four-phonon scattering.", "A separate calculation of its harmonic spectrum, by frozen waves, found no imaginary mode at its own wavevectors."]}, "run_times": {"this_property": ["Drawing of randomly displaced supercells: 2 s on 4 vCPUs (Intel Xeon).", "r²SCAN single point, 89 runs: from 11 s (48 atoms, 4 k-points) to 4.4 min (80 atoms, 6 k-points) on 4 vCPUs, summing to 59 min.", "r²SCAN single point (80 atoms, 6 k-points): 21 s on 16 vCPUs (AMD EPYC).", "r²SCAN DFPT permittivity and Born charges with their ground state (16 atoms, 36 k-points, further k-points of its own for the field's response): 18 s on 4 vCPUs (AMD EPYC 9R45).", "phono3py and FourPhonon, phonon Boltzmann transport with three-phonon scattering and randomly sampled four-phonon processes, after a fit of force constants to given forces (16 atoms, 378 three-phonon q-points): 3.7 min on 16 vCPUs (Intel Xeon).", "Together these used 5.0 vCPU-hours."]}}